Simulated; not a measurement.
{"formula": "SrF2", "space_group": "Fm-3m", "property": "relaxed structure and ground state", "method": {"name": "OFR2", "program": "VASP 6.6.1", "in_general": "The crystal is relaxed with density functional theory in VASP, a plane-wave PAW code, using OFR2, a meta-GGA functional that takes the density's Laplacian in place of the orbitals' kinetic energy, with spin. DFT starts from a learned potential's guess (PET-MAD or PET-OMat) where that lies near the starting structure, and from the starting structure too where the guess goes far. A few collinear magnetic orders are tried wherever a moment survives, and the relaxation keeps the starting symmetry unless such an order lowers it. All this is at 0 K, for perfectly ordered crystals, without zero-point energy, spin–orbit coupling, a Hubbard U or long-range dispersion forces. VASP gives the energies, forces and stresses, and our own optimiser moves the atoms and the cell, with the stress corrected for the finite cutoff. In our tests 14 of 17 magnets with up to four atoms gave a result, for 4 to 38 core-hours each, and most larger ones hadn't after three hours on 16 CPUs. Its stress missed its energy's slope by enough to move the volumes of elemental H, Mn and Fe by 4 to 5%, and its forces on Zr were noisy by up to 0.08 eV/Å. Two elements that it doesn't take here converged in it to energies that seem too low by over 0.1 eV per atom, and a compound could do the same.", "caveats": ["In our tests this functional took one or more elements, which it isn't run on, to energies that seem too low by over 0.1 eV per atom. A compound could do the same."]}, "structure": {"cell": {"a": 5.758}, "sites": [["Sr", "4a", 0, 0, 0], ["F", "8c", 0.25, 0.25, 0.25]], "relaxed_in": "OFR2", "starting_structure": "a measured one from the Crystallography Open Database", "before_relaxation": {"space_group": "Fm-3m", "cell": {"a": 5.8}, "sites": [["Sr", "4a", 0, 0, 0], ["F", "8c", 0.25, 0.25, 0.25]]}}, "values": {"volume_Å3_per_atom": 15.91, "density_g_per_cm3": 4.37, "formation_energy_eV_per_atom": -3.918, "band_gap_eV": 6.81, "least_direct_gap_eV": 6.92, "magnetic_order": "none"}, "measured": ["Measured at an unlisted temperature: a = 5.800 Å (Wyckoff, Crystal Structures, volume 1, 1963; COD 9009043). The relaxed volume is 2.2% smaller."], "notes_on_the_results": {"notes": ["Relaxed SrF₂: space group Fm-3m, 3 atoms in the primitive cell, 15.91 Å³ per atom, 4.37 g/cm³", "Neighbours: Sr has 8 F at 2.49 Å [SrF₈ cube]. F has 4 Sr at 2.49 Å.", "Formation energy: −3.918 eV per atom, from fcc Sr (space group Fm-3m) and F₂ molecules.", "Magnetism: no moments survive from a start with parallel spins.", "Band gap (OFR2): 6.81 eV, indirect, from X to Γ. The least direct gap is 6.92 eV, at Γ."]}, "run_times": {"this_calculation": ["VASP, OFR2 single point, 2 runs (3 atoms): 70 s (432 k-points) and 4.8 min (5×5×5 k-mesh, spin-polarised, light settings) on 4 vCPUs (AMD EPYC).", "The learned potential PET-OMat, finite-difference Hessian to precondition DFT's relaxation (3 atoms): 11 s on 4 vCPUs (Intel Xeon).", "VASP, OFR2 relaxation (3 atoms, 5×5×5 k-mesh, 2 steps): 98 s on 4 vCPUs (AMD EPYC).", "VASP, OFR2 single point with band energies (3 atoms, 6×6×6 k-mesh, bands at 56 k-points): 2.0 min on 4 vCPUs (AMD EPYC).", "Together these used 39 vCPU-minutes."]}}